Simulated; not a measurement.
{"formula": "Al5C3N", "space_group": "P6_3mc", "property": "point defect", "of": {"defect": "C on N's site"}, "method": {"name": "DD-RSH-CAM supercell at one k-point, with the atoms held where r²SCAN left them after a search in PBEsol, and corrected for its size", "program": "VASP 6.6.1, with our DFT code for the band gap and the permittivities, and pydefect 0.10.1 for the correction", "known_error": "This sort of defect wasn't checked systematically, but donors' levels deeper than 0.1 eV were 0.4 eV from measured ones on average, and anion vacancies' 0.2 eV."}, "notes": ["Charges from +1 to −1 were calculated, in a supercell of 126 atoms whose images lie 8.7 Å apart. There, at one mean-value k-point, away from Γ, VASP relaxed seven defect structures with PBEsol, and then, with r²SCAN, the best at each charge that the defect held. A relaxation stops, often at its first step in the second functional, once it is predicted to gain under 4 meV more in the first or 8 meV in the second, and that gain is counted. One that runs out of steps may have up to 50 meV left. The size correction (after Kumagai and Oba) uses a static permittivity of 13.8 to 14.4 by axis.", "The exact exchange is cut off at 7.0 Å, the radius of a sphere of the supercell's volume, but the nearest images lie only 8.7 Å apart. So electrons partly exchange with their own copies, which lowers the valence band, and can put a level in DD-RSH-CAM too high in the gap by some tenths of an eV.", "The remaining notes are on the crystal's structure and ground state.", "A real form can lie above another if it is made at high pressure or temperature. DFT can also misrank two forms, as r²SCAN puts rutile above anatase, and hcp Co above bcc.", "The gap in r²SCAN is typically 20 to 30% too narrow, by our tests."], "caution": "Some of these results are doubtful; see the notes after them.", "structure": {"cell": {"a": 3.289, "c": 21.682}, "sites": [["Al", "2a", 0, 0, 0], ["Al", "2a", 0, 0, 0.1883], ["Al", "2b", "1/3", "2/3", 0.0846], ["Al", "2b", "1/3", "2/3", 0.3028], ["Al", "2b", "1/3", "2/3", 0.8946], ["C", "2a", 0, 0, 0.0985], ["C", "2a", 0, 0, 0.3455], ["C", "2b", "1/3", "2/3", 0.9817], ["N", "2b", "1/3", "2/3", 0.218]], "relaxed_in": "r²SCAN", "starting_structure": "a measured one from the Crystallography Open Database"}, "values": {"stable_charges": null, "transition_levels": null}, "ground_state": {"method": "r²SCAN", "program": "our DFT code", "energy_above_hull_meV_per_atom": 55, "magnetic_order": "none"}, "notes_on_the_results": {"notes": ["VASP then ran DD-RSH-CAM on two of the defect's structures and on the perfect cell, with the atoms held. Those are the states that were stable in r²SCAN or might become so, and the hybrid hasn't tested any other charge. The valence-band top is the perfect cell's highest level, moved by r²SCAN's step from its k-point to the true top, and the gap of 1.9 eV is DD-RSH-CAM's by our DFT code. DD-RSH-CAM's share of exact exchange falls from 100% at short range to 15% at long range, which is the inverse of the crystal's electronic permittivity, and is half way between at 0.4 Å.", "Its levels in DD-RSH-CAM aren't settled, since at a charge of 0 a carrier has a wide orbital, which in so small a cell gains up to 0.2 eV too much by exchange with itself.", "Counting from the valence-band top, the study from r²SCAN's energies, in HSE06's gap of 1.6 eV, has (0/−1) shallow, about 0.16 eV from the valence-band top by a hydrogen-like model.", "These further numbers aren't settled. By DD-RSH-CAM's own states, at 0 and −1, (0/−1) lies 0.57 eV above the valence-band top. The energy of so spread a hole depends on the cell. At its one k-point, the perfect crystal's highest filled level lies 0.10 eV below the valence-band top, and the hole gains up to 0.25 eV by exchange with itself.", "The remaining notes are on the crystal's structure and ground state.", "Another structure of this formula, one from the Materials Project in space group P6_3/mmc, lies 9 meV per atom below the crystal."]}, "run_times": {"this_property": ["Our DFT code, r²SCAN DFPT permittivity and Born charges with their ground state (18 atoms, 128 k-points, further k-points of its own for the field's response): 14 s on 16 vCPUs (AMD EPYC).", "Our DFT code, RPA@r²SCAN dielectric matrix at one q-point with its ground state (18 atoms, 9 k-points, 848 empty bands, 150 eV screening cutoff): 49 s on 16 vCPUs (AMD EPYC).", "Our DFT code, DD-RSH-CAM single point (18 atoms, 128 k-points): 35 s on 16 vCPUs (AMD EPYC).", "Our DFT code, r²SCAN single point (18 atoms, 98 k-points): 10 s on 4 vCPUs (AMD EPYC).", "Our DFT code, HSE06 single point (18 atoms, 128 k-points): 36 s on 16 vCPUs (AMD EPYC).", "Our DFT code, r²SCAN single point with band energies (18 atoms, 162 k-points, bands at 4 k-points): 32 s on 4 vCPUs (Intel Xeon).", "Our DFT code, r²SCAN DFPT Γ-point phonons, permittivity and Born charges with their ground state (18 atoms, 128 k-points, further k-points of its own for the field's response): 39 s on 16 vCPUs (AMD EPYC).", "pydefect, finite-size charge corrections, 9 runs: 2 to 5 s each on 4 vCPUs (AMD EPYC), summing to 27 s.", "Its runs, timed or not, include those on the perfect crystal, and the semilocal search for the defect's structures."]}}